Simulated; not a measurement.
{"formula": "Ta2CuAu", "space_group": "P4mm", "property": "plasma frequency and Fermi velocity", "method": {"name": "r²SCAN", "program": "The DFT code and BoltzTraP2 26.3.1", "known_error": "In our tests on 28 metals, its plasma frequencies missed the measured ones by 13% in the median and were mostly too high, most of all in the magnets Fe and FeSn, at 1.7 and 2.6 times the measured."}, "notes": ["BoltzTraP2 interpolated the bands from 508 irreducible k-points. The sums over the Fermi surface are at 300 K, without spin–orbit coupling. The plasma frequency is Drude's, unscreened. All electrons are taken to have one mean free path λ, which isn't calculated. Correlations that make electrons heavier are left out."], "structure": {"cell": {"a": 2.84, "c": 8.042}, "sites": [["Ta", "1a", 0, 0, 0], ["Ta", "1b", 0.5, 0.5, 0.2797], ["Cu", "1a", 0, 0, 0.5107], ["Au", "1b", 0.5, 0.5, 0.7381]], "relaxed_in": "r²SCAN", "starting_structure": "a calculated one from the Alexandria database"}, "values": {"plasma_frequency_eV": 6.21, "rms_fermi_velocity_1e5_m_per_s": 6.08, "resistivity_times_mean_free_path_1e-16_ohm_m2": 8.51, "lowest_plasma_frequency_eV": 4.99, "highest_plasma_frequency_eV": 6.73, "resistivity_times_mean_free_path_along_best_axis_1e-16_ohm_m2": 6.93, "resistivity_times_mean_free_path_along_worst_axis_1e-16_ohm_m2": 15.7}, "ground_state": {"method": "r²SCAN", "program": "dft", "energy_above_hull_meV_per_atom": 82, "magnetic_order": "none"}, "notes_on_the_results": {"notes": ["The plasma frequency is 6.73 eV in the ab plane and 4.99 along c, with a root mean square of 6.21. On their own k-mesh, these sums have 0.65 states per eV and atom at the Fermi level.", "The resistivity times λ is 6.93 × 10⁻¹⁶ Ω m² in the ab plane and 15.7 along c, with a harmonic mean of 8.51.", "The remaining notes are on the crystal's structure and ground state.", "The crystal's relaxation began in space group Cmm2 with 4 atoms in the primitive cell, and ended within 0.03 Å of the higher symmetry of space group P4mm."]}, "run_times": {"this_property": ["r²SCAN single point with band energies, 3 runs (4 atoms, 726 k-points): from 14 s (bands at 320 k-points) to 34 s (bands at 187 k-points) on 4 vCPUs, summing to 65 s.", "BoltzTraP2, band interpolation and Boltzmann transport, 2 runs (4 atoms, 4 bands): 11 s (187 irreducible k-points) and 13 s (508 irreducible k-points) on 4 vCPUs (Intel Xeon).", "Together these used 5.9 vCPU-minutes."]}}